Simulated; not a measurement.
{"formula": "Sb2TeSe5", "space_group": "Cmcm", "property": "surface energy and work function", "of": {"face": "(0 1 0)", "termination": "2 Se, with 2 Se at 1.54 Å and 2 Sb at 1.64 Å beneath it as cut"}, "method": {"name": "r²SCAN+rVV10 on a slab", "program": "dft", "known_error": "In our r²SCAN tests, work functions were 0.2 eV too low on average and up to 0.7 (37 faces of 16 crystals), and five elements' mean surface energies within 21% of measurement; compounds' are untested."}, "notes": ["The surface stress is rough: in our test on one face of a metal, it went from 0.8 to 1.9 N/m with the mesh and the thickness.", "The cut breaks 5.3 Sb–Se (3.12 Å) bonds per nm², for the two new faces together.", "The slab is bare and stoichiometric. A learned potential (PET-OMat) chose its cut and starting positions, from which r²SCAN+rVV10 relaxed it, with its middle held. A reconstruction may have been missed, and no other thickness was tried.", "The values leave out spin–orbit coupling."], "caution": "Some of these results are doubtful; see the notes after them.", "values": {"surface_energy_J_per_m2": 0.17, "work_function_eV": 5.23, "tensile_surface_stress_averaged_over_directions_N_per_m": -0.1, "outer_atoms_move_out_from_slab_middle_A": {"Se": 0.08}}, "structure": {"cell": {"a": 5.685, "b": 13.475, "c": 13.246}, "sites": [["Sb", "8f", 0, 0.1732, 0.0562], ["Te", "4c", 0, 0.8169, 0.25], ["Se", "4c", 0, 0.2824, 0.25], ["Se", "8f", 0, 0.0515, 0.6132], ["Se", "8f", 0, 0.3344, 0.5568]], "relaxed_in": "r²SCAN+rVV10", "starting_structure": "a calculated one from the Alexandria database", "slab": {"atoms": 32, "thickness_A": 13.5, "surface_cell": {"a": 5.69, "b": 13.25, "gamma": 90.0}}}, "ground_state": {"method": "r²SCAN+rVV10", "program": "dft", "energy_above_hull_meV_per_atom": 125, "magnetic_order": "none"}, "notes_on_the_results": {"notes": ["The atoms of so soft a crystal can stay where the learned potential left them, with forces under the limit, so the outer atoms' moves are unsure."]}, "run_times": {"this_property": ["The learned potential PET-OMat, first guess at the structure, which DFT may not use (16 atoms): 9 s on 4 vCPUs (Intel Xeon).", "The learned potential PET-OMat, screening and relaxations of candidate slabs, 3 runs (at most 112 atoms): from 95 s (1 face) to 12 min (15 faces) on 16 vCPUs (AMD EPYC), summing to 15 min.", "r²SCAN+rVV10 relaxation in a fixed cell, 4 runs (cell with vacuum): from 61 s (32 atoms, 21 k-points, 6 steps) to 2.5 min (64 atoms, 9 k-points, 10 steps) on 16 vCPUs, summing to 7.8 min.", "r²SCAN+rVV10 single point, 4 runs: from 49 s (16 atoms, 520 k-points) to 2.7 min (16 atoms, 575 k-points) on 16 vCPUs, summing to 6.7 min.", "r²SCAN+rVV10 single point (64 atoms, 25 k-points, cell with vacuum): 6 s on one H100 GPU.", "r²SCAN+rVV10 single point, 2 runs: 56 s (16 atoms, 500 k-points) and 2.4 min (32 atoms, 50 k-points, cell with vacuum) on 4 vCPUs.", "r²SCAN+rVV10 relaxation in a fixed cell (48 atoms, 15 k-points, cell with vacuum, 7 steps): 82 s on 16 vCPUs (AMD EPYC).", "r²SCAN+rVV10 single point (48 atoms, 40 k-points, cell with vacuum): 77 s on 16 vCPUs (AMD EPYC).", "r²SCAN+rVV10 single point with band energies, 3 runs (cell with vacuum): from 2.1 min (64 atoms, 25 k-points, bands at 12 k-points) to 4.0 min (48 atoms, 40 k-points, bands at 14 k-points) on 16 vCPUs, summing to 8.3 min.", "Together these used 11 vCPU-hours and 6 s of an H100.", "These runs were for 5 cuts of its faces together."]}}